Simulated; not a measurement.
{"formula": "Hf4MnPd", "space_group": "P4/mmm", "property": "Bader charges", "method": {"name": "r²SCAN, with Bader's analysis of the density", "program": "our DFT code", "known_error": "In our tests on over 100 crystals, our DFT code's and VASP's mean charges of an element differed by 0.01 e in the median, and by about 0.3 e at most, in perchlorates, where our DFT code's match a calculation with all the electrons."}, "notes": ["Sites are numbered by element in the order of the structure's list, and are given only where an element's atoms differ by 0.05 e or more.", "A Bader charge is not an oxidation state: in a salt it's usually smaller, and in an alloy it also counts how the atoms share the space.", "Our own script averages the atoms' charges, and gives any maximum of the density on a bond between two like atoms of a non-metal or metalloid to those atoms.", "Electrons between the atoms, as in an electride, count as an atom's unless the density has a maximum there.", "The values leave out spin–orbit coupling.", "The remaining notes are on the crystal's structure and ground state.", "r²SCAN can give a metal moments that are too large, or that the real one lacks, and can choose the wrong order."], "structure": {"cell": {"a": 3.211, "c": 11.39}, "sites": [["Hf", "2g", 0, 0, 0.3458], ["Hf", "2h", 0.5, 0.5, 0.1645], ["Mn", "1a", 0, 0, 0], ["Pd", "1d", 0.5, 0.5, 0.5]], "relaxed_in": "r²SCAN", "starting_structure": "a calculated one from the Alexandria database"}, "values": {"mean_charges_e": {"Hf": 0.66, "Mn": -0.76, "Pd": -1.5}, "charges_of_unlike_sites_e": {"Hf1": 0.8, "Hf2": 0.53}, "mean_basin_volumes_Å3": {"Hf": 18.4, "Mn": 20.1, "Pd": 22.1}, "electrons_outside_the_atoms_per_formula_unit": 0.4}, "ground_state": {"method": "r²SCAN", "program": "our DFT code", "energy_above_hull_meV_per_atom": 58, "magnetic_order": "ferromagnetic"}, "notes_on_the_results": {"notes": ["The density has maxima away from the nuclei, whose 0.40 electrons per formula unit belong to no atom."]}, "run_times": {"this_property": ["Our DFT code, r²SCAN single point with Bader charges (6 atoms, 1,024 k-points, spin-polarised): 3.8 min on 4 vCPUs (Intel Xeon)."]}}